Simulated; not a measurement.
{"formula": "In2O3", "space_group": "Ia-3", "property": "point defect", "of": {"defect": "K on In's site", "site": ["In", "8a", 0, 0, 0]}, "method": {"name": "r²SCAN supercell at one k-point, searched from several starting structures in PBEsol, corrected for its size, and set against HSE06's band edges, with the energies of the states that are stable or nearly so from a larger supercell of 160 atoms", "program": "VASP 6.6.1, with our DFT code for the band edges and the permittivity, and pydefect 0.10.1 for the correction", "known_error": "This sort of defect wasn't checked systematically, but donors' levels deeper than 0.1 eV were 0.4 eV from measured ones on average, and anion vacancies' 0.6 eV, and localised holes were up to 0.8 eV too deep; formation energies were 0.5 eV off for Schottky and Frenkel pairs, nearly all in halides, and a like calculation of neutral oxygen vacancies was 0.8 eV off; those tests had no larger supercell."}, "notes": ["The remaining notes are on the crystal's structure and ground state.", "The gap of an oxide of Zn, Cd, In or tetravalent Sn in r²SCAN is often half the real one."], "caution": "Some of these results are doubtful; see the notes after them.", "structure": {"cell": {"a": 10.158}, "sites": [["In", "8a", 0, 0, 0], ["In", "24d", 0.2839, 0, 0.25], ["O", "48e", 0.0954, 0.1402, 0.6321]], "relaxed_in": "r²SCAN", "starting_structure": "a measured one from the Crystallography Open Database"}, "values": {"host_band_gap_eV": 2.6, "stable_charges": null, "transition_levels": [{"charges": "0/-1", "above_valence_band_eV": null, "below_conduction_band_eV": null}, {"charges": "-1/-2", "above_valence_band_eV": 1.45, "below_conduction_band_eV": 1.15, "kind": "hole localised at the defect"}], "formation_energy_with_fermi_level_at_valence_band_top_eV": {"0": 5.09, "-1": 5.99, "-2": 7.44}, "formation_energy_with_fermi_level_in_mid_gap_eV": 4.69, "growth_for_these_energies": {"favours_the_defect": "most", "chemical_potentials_from_elements_at_0_K_eV": {"K": -2.09, "In": -2.98}, "in_equilibrium_with": ["O₂ gas at 1000 K and 1 bar", "solid KInO₂ from the Materials Project"]}, "unpaired_electrons": {"0": 2, "-1": 1, "-2": 0}, "capture_of_a_carrier": {"charge_before": -1, "captures": "electron", "zero_phonon_line_eV": 1.15, "relaxation_energy_eV": 0.88, "mean_phonon_energy_meV": 47, "huang_rhys_factor": 18.7, "classical_barrier_to_nonradiative_capture_eV": 0.02, "emission_peak_if_radiative_eV": null, "emission_width_at_300_K_eV": null}}, "ground_state": {"method": "r²SCAN", "program": "our DFT code", "energy_above_hull_meV_per_atom": 0, "magnetic_order": "none"}, "notes_on_the_results": {"notes": ["Charges from +4 to −2 were calculated, in a supercell of 80 atoms whose images lie 10.2 Å apart. There, at one mean-value k-point, away from Γ, VASP relaxed 92 defect structures with PBEsol, and then, with r²SCAN, the best at each charge that the defect held. A relaxation stops, often at its first step in the second functional, once it is predicted to gain under 4 meV more in the first or 8 meV in the second, and that gain is counted. One that runs out of steps may have up to 50 meV left. The size correction (after Kumagai and Oba) uses a static permittivity of 10.5. Each of two sites of In had its own search through the charges. The numbers here are for the site In1, on which the defect costs least in PBEsol at a charge of −2.", "Aligned by the mean electrostatic potential, HSE06's valence-band top lies 0.72 eV below r²SCAN's, and its conduction-band bottom 0.21 eV above r²SCAN's, whose gap is 1.66 eV with the supercell's settings. Unless it is said below, a deep level stays put while those edges move, so its depth changes by that edge's shift.", "With r²SCAN, VASP also relaxed the states that are stable or nearly so in a larger supercell, of 160 atoms whose images lie 14.4 Å apart, and corrected them likewise. That changed their energies by +0.07 eV at +3, +0.12 eV at +2, +0.06 eV at +1, +0.12 eV at 0, +0.04 eV at −1, +0.05 eV at −1 with the hole trapped and −0.07 eV at −2. The results include those changes, while the structures, the relaxation that follows a capture and any other state's energy are the first cell's. Counting from the valence-band top, the first cell alone gave (+3/+1) at 0.24 eV; (+1/0) at 0.70 eV; (0/−1) unsettled at 0.97 eV; (−1/−2) at 1.56 eV. Not all of that is settled. A still larger cell might move (−1/−2) by up to as much again, either way.", "The level (0/−1) isn't settled, since if the localised hole comes out too deep, it comes out too near the valence band. The crossing (0/−2) doesn't depend on that, and lies 1.17 eV above the valence-band top. At the level (−1/−2) the hole is localised on a single O (one with 3 In and 1 K neighbours). Its energy is taken from the orbital that it empties, in the distorted cell with that orbital filled, since r²SCAN would spread it out, and moves with the valence-band top from r²SCAN to HSE06.", "At a charge of −2, it has 6 O at 2.52 Å, where In had 6 O at 2.18 Å. At a charge of 0, with two unpaired electrons, it has 6 O at 2.55 Å, where In had 6 O at 2.18 Å. At a charge of +1, with one unpaired electron and 63% of the atoms' spin on eight O, it has 6 O at 2.55 Å, where In had 6 O at 2.18 Å. At a charge of +3, with one unpaired electron and 67% of the atoms' spin on one O, it has 7 O at 2.45 to 2.98 Å, where In had 6 O at 2.18 Å (of which 1 O is now 3.09 Å away), and lies 1.1 Å off the site, and one O atom has moved 2.0 Å off its site, and two O have formed a bond of 1.42 Å. At a charge of −1 the defect has the localised hole. 65% of its orbital is on one O, with 13% on another O nearby. The first O's 3 bonds to In, of 2.05 to 2.16 Å, lengthen by between 0.05 and 0.16 Å, and its bond to K, of 2.52 Å, lengthens by 0.02 Å.", "At a charge of +2 it or the atoms near it can rearrange, but the best such structure that was found misses being stable by 0.34 eV where it comes nearest: it has 6 O at 2.45 to 2.82 Å, where In had 6 O at 2.18 Å, and lies 1.0 Å off the site, and one O atom has moved 2.0 Å off its site, and two O have formed a bond of 1.40 Å.", "At a charge of −1 the defect can capture an electron from the conduction-band bottom, which frees 1.15 eV. The atoms then move, by 2.8 amu^½ Å in mass-weighted distance, and give 0.88 eV to phonons, so the emission peaks at 0.27 eV. Of that relaxation, 0.27 eV is the correction for the cell's size, mostly for the ions' polarisation beyond it. The motion and its forces are only those within the cell. By the forces that set off that motion, the phonons' mean energy is 47 meV, and so the Huang–Rhys factor is 19. That makes the band 0.48 eV wide at half its height in the cold, and 0.56 eV at 300 K. The two states' parabolas cross 0.02 eV up, which is the classical barrier to capture without light. Any error in HSE06's gap passes into these energies. Stiff modes rule the phonons' mean energy, so the Huang–Rhys factor is a lower bound. By these energies so much of what the capture frees goes to phonons that it would hardly give light, so its peak and width are only for information. In our tests in GaN, this method's emission peaks were 0.15 to 0.9 eV too low.", "The levels on the other site are only for information, and are from r²SCAN's energies in the first supercell, counted from HSE06's valence-band top. On In2 it costs 0.19 eV more in mid-gap, and has (0/−1) unsettled at 0.89 eV; (−1/−2) at 1.64 eV.", "At a charge of +1, but for the move of the valence-band top to HSE06's, holes are bound hardly more deeply than in the perfect crystal, if at all, and may lie on the host. So that charge isn't counted. The closed shell at a charge of +2 came out unstable beside a stable open one, from whose structure it wasn't started. So a lower form or spin of it may have been missed, and its energy and levels aren't settled. By this method a hole also traps itself in the perfect crystal, by 0.34 eV, so no more than the rest of its depth binds it to the defect. Whether a charge more positive than 0 is stable isn't known, since that turns on an energy that this method can't give.", "These numbers aren't settled, and are only for information. The charges that came out stable are +3, +1, 0, −1 and −2. With the Fermi level at the valence-band top, the formation energy came out at 5.44 eV at a charge of +4, 3.87 eV at +3, 4.44 eV at +2 and 4.34 eV at +1. Counted from the valence-band top, the runs put the level (+3/+1) at 0.23 eV, the level (+1/0) at 0.76 eV and the level (0/−1) at 0.90 eV.", "O₂ is taken as no richer than at 1000 K and 1 bar, and all else is at 0 K. The supercell's shape and volume were held, and the strain around this K reaches its images, so the formation energies may be too high or too low.", "The charge −1 is stable by only 0.28 eV, which is within this method's error, so it may not be stable at all. Each charge's spin was chosen at a k-point that splits degenerate levels, and in PBEsol unless another came close there, so a higher one may be the true one. Only the nearest neighbours are listed, so longer bonds may be left out. An element's sites are numbered in the order in which the structure lists them. HSE06 often makes so wide a gap too narrow, by a few tenths of an eV or, in the widest, by over 2 eV, so levels may lie further from one edge or both than is given, and one just inside the true gap may be missed. The edges' error also passes into the formation energies of charged states, and of those with a shallow or localised carrier.", "This defect has no settled list of stable charges in r²SCAN, HSE06 or DD-RSH-CAM, so the functionals aren't compared on those, or on whether it has donor or acceptor levels. Of the levels that can be compared, (0/−1) differs most: HSE06 and DD-RSH-CAM put it 35% and 55% of the way up their gaps, and differ by 20% of the gap. Levels that aren't settled in r²SCAN, HSE06 or DD-RSH-CAM are left out of this comparison, and the functionals may differ more on those. These results aren't independent: each hybrid starts from r²SCAN's structures and spins and tries no other charge, and r²SCAN takes HSE06's band edges.", "Across a series of dopants on In's site in this crystal, r²SCAN and HSE06 mostly agree on the trend of the levels that both give as values. Among 13 dopants, 40 pairs of those levels have the same charges and lie at least 5% of the gap apart in some functional, and both put 38 of these pairs in the same order. That leaves out any level that one of them doesn't settle, on which they may agree less. On whether a dopant can turn positive, negative, both or neither anywhere in the gap, they agree for 12 of the 14 whose stable charges both give. DD-RSH-CAM has too few of those levels to be compared."]}, "run_times": {"this_property": ["Our DFT code, r²SCAN single point (40 atoms, 3×3×3 k-mesh): 7 s on 4 vCPUs (AMD EPYC).", "Our DFT code, HSE06 single point with band energies (40 atoms, 3×3×3 k-mesh, bands at 4 k-points): 1.7 min on 32 vCPUs (AMD EPYC).", "Our DFT code, r²SCAN single point with band energies (40 atoms, 32 k-points, bands at 4 k-points): 18 s on 4 vCPUs (AMD EPYC).", "Our DFT code, r²SCAN DFPT Γ-point phonons, permittivity and Born charges with their ground state (40 atoms, 3×3×3 k-mesh, further k-points of its own for the field's response): 2.6 min on 16 vCPUs (AMD EPYC).", "pydefect, finite-size charge corrections, 107 runs: 2 to 7 s each on 4 vCPUs, summing to 5.1 min.", "Its runs, timed or not, include those on the perfect crystal, and any on an element, but not those behind its hull of competing phases."]}}